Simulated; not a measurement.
{"subject": "A step of wet etching: the B–F bond of [B(OH)₂F–F]⁻, attacked in water by water, with 3 further water molecules", "context": "The molecule can be a dissolved product of etching. The etchant is met in rinses and every aqueous bath. Clusters and etchants are crossed systematically, so this needn't be a workable etch, and one step's rate isn't a film's etch rate.", "cluster_smiles": "O[B-:1](O)(F)[F:2]", "etchant_smiles": "[OH2:3]", "numbered_atoms": "1 is the centre, 2 leaves it, and 3 or an atom like it attacks. Protons on N, O, S and halogens are free to move, so the names are of the starting forms.", "total_charge": -1, "method": {"search": "A learned potential (OrbMol-v2), with a correction for the solvent that we fitted to DFT, searched at random for the complexes, intermediates and saddles, with protons passing directly or by way of the other molecules. It kept only paths on which the named etchant breaks the named bond, though a water may bind the centre too, and which leave the cluster's other bonds whole. So an attack by another of the molecules, on another bond or on a capping group may be faster. Most of that search ran on a quicker network that we taught to copy the potential, which then refined the lowest. All structures are closed shells, so no path by way of radicals, or of the solid's own electrons and holes, was searched.", "structures_and_vibrations": "B3LYP-D4 in PySCF, in a C-PCM continuum of water with SMD's radii (but at least 2 Å for metals), then converged the lowest candidates, followed each saddle downhill to both its ends by relaxations in short steps, and gave the vibrations, by differences of its forces. Its basis is def2-SVP on H to F, and def2-TZVP on heavier atoms without the main groups' f functions, with diffuse functions on N, chalcogens and halogens. Every structure, vibration and energy here is from DFT or beyond. ", "energies": "Final energies are single points by PySCF, in the def2-TZVPD basis with density fitting, in SMD's continuum of water at 25 °C, with SMD18's radii for Br and I and at least 2 Å for each metal. Elements past Kr have def2's scalar-relativistic core potentials, and there is no other relativity, no spin–orbit coupling and no counterpoise correction. The second continuum is C-PCM, with 1.2 times the van der Waals radii (1.32 Å for H, and at least 2.4 Å for metals) and no surface tensions. The values in a vacuum are on the same structures. There most ions with two or more negative charges don't bind their last electrons, which only the basis holds in. CCSD(T) is a composite estimate of its basis limit in a vacuum, with ωB97M-V's solvation energy added: Hartree–Fock in quadruple zeta, MP2's correlation extrapolated from triple and quadruple zeta (both by PySCF), and Psi4's DLPNO-CCSD(T) less its local MP2 in triple zeta, with its normal cut-offs, but for a tight one on pairs and looser ones on triples. The bases are jun-cc-pV(n+d)Z for H, B to F and Al to Cl, cc-pwCVnZ for the d block, and aug-cc-pwCVnZ less its highest diffuse shell for the heavier p block, with core potentials from Cu on. The d block's outer cores and the heavier p block's d shells are correlated, and other cores are frozen. On 14 small reactions of ours, the local approximation was 0.014 eV (0.6% of their mean size) from canonical CCSD(T) on average, and at most 0.04 eV (3%), and bound every complex a little too weakly.", "charges_and_bond_orders": "Charges, Wiberg's bond orders (both in intrinsic atomic orbitals) and frontier levels are ωB97M-V's in SMD. Atoms are numbered by their lines in that point's own structure, and angles are in degrees.", "free_energies": "A free energy adds to each method's energy the zero-point and thermal terms of a rigid rotor and harmonic oscillator, with Grimme's free-rotor entropy for soft modes, at 1 mol/L. Each state is the lowest arrangement that was found for it, with no symmetry number or entropy of conformers, so values are for one bond. Changes of conformer and of hydrogen bonds, the moves of protons away from an intermediate's centre or within the reactants' and products' complexes, and a metal's uptake of water are all taken to be fast.", "barriers_and_rates": "The barrier is the largest rise in free energy along the path, from the separate reactants, their complex, or any intermediate that is reached before that rise's top. B3LYP-D4, with estimated thermal terms, judges which minima off the path are so reached. But where such a minimum seemed deep enough to raise the barrier, and its way in lay within about 30 kJ/mol of that top, ωB97M-V at 25 °C settles it for all methods. Every method's barrier is along the path that is lowest by ωB97M-V, which needn't be its own lowest. Rates are Eyring's, with no tunnelling or recrossing. The continuum is that of pure water at 25 °C at every temperature, which is a rough stand-in for a hot or concentrated bath, and its own entropy is counted in the energy. Bringing molecules together costs a gas's entropy here, so a barrier from the separate reactants probably grows too fast with temperature, by roughly 15 kJ/mol in 100 K, and these rates give no reliable activation energy."}, "known_errors": "These calculations missed their check against measurements, in every method. On 31 measured rates of molecules in water, ωB97M-V's barriers are 13 kJ/mol (17%) off on average, which is over a hundredfold in rate. It orders 49 of 53 clearly different pairs of molecules' rates rightly, but its differences are about as far off as the measured ones are large. Against 19 etch rates of Si, Ge and their compounds, each taken as one site's barrier, it's 27 kJ/mol (30%) off, and orders only 16 of 21 clear pairs rightly, so it doesn't predict selectivities. Its 22 activation energies are 30 kJ/mol (51%) too low on average. No molecule tested an oxidation, fluoride's attack on Si, or any bond of Si or Ge but Si–O, and nothing tested HfO₂, ZrO₂, a low-k film or any III–V compound but AlN. For four reactions of fluoroborates, ωB97M-V's barriers are 16 kJ/mol (17%) off on average. In our own tests, three new searches in place of the one, with an earlier and less thorough way of following them up, moved 102 barriers by 4 kJ/mol (6%) on average, 13 of them by over 10, and by at most 26. Converging and vibrating the structures again in a triple-zeta basis on every atom moved 21 smaller cases' barriers by 1.2 kJ/mol (1.4%) on average, and by at most 4. The forces leave out the grid's response. Adding it, on a finer grid, moved 34 structures' free energies by 0.3 kJ/mol on average (0.4% of a typical barrier), and by at most 3.", "separate_reactants": {"about": "The zero of every level is the cluster alone at 1 mol/L, and the etchant together with its waters at 13.8 mol/L, which is pure water's 55.3 shared among such clusters, each in the continuum.", "cluster": {"centre": "B2", "centre's_charge": 1.02, "centre's_neighbours": [{"atoms": "B2–F5", "group": "F, which leaves", "length_ang": 1.452, "bond_order": 0.67, "charge": -0.56, "hydrogen_bonds_accepted": 0}, {"atoms": "B2–O1", "group": "OH", "length_ang": 1.444, "bond_order": 0.82, "charge": -0.84, "hydrogen_bonds_accepted": 0, "angle_from_the_leaving_atom": 111}, {"atoms": "B2–O3", "group": "OH", "length_ang": 1.444, "bond_order": 0.82, "charge": -0.84, "hydrogen_bonds_accepted": 0, "angle_from_the_leaving_atom": 111}, {"atoms": "B2–F4", "group": "F", "length_ang": 1.452, "bond_order": 0.67, "charge": -0.56, "hydrogen_bonds_accepted": 0, "angle_from_the_leaving_atom": 104}], "highest_filled_eV": -10.565, "lowest_empty_eV": 0.765}, "etchant_with_its_waters": {"molecules": "4 H₂O", "highest_filled_eV": -11.552}}, "mechanism": "dissociative: the bond breaks before the new group binds", "lowest_path_found": [{"point": "the reactants' complex", "molecules": "BH₂O₂F₂⁻ + 4 H₂O", "free_energy_at_25_C_kJ_per_mol": {"ωB97M-V": 12.2, "PBE0-D3(BJ)": 10.6, "r²SCAN-D4": 5.6, "LC-ωPBE-D3(BJ)": 17.7, "CCSD(T)": 14.5, "ωB97M-V in C-PCM": 6.1}, "energy_without_thermal_terms_by_ωB97M-V_kJ_per_mol": -39.1, "centre": "B2", "centre's_charge": 1.01, "centre's_neighbours": [{"atoms": "B2–F5", "group": "F, which leaves", "length_ang": 1.463, "bond_order": 0.65, "charge": -0.53, "hydrogen_bonds_accepted": 1}, {"atoms": "B2–O1", "group": "OH", "length_ang": 1.445, "bond_order": 0.81, "charge": -0.79, "hydrogen_bonds_accepted": 1, "angle_from_the_leaving_atom": 111}, {"atoms": "B2–O3", "group": "OH", "length_ang": 1.445, "bond_order": 0.81, "charge": -0.79, "hydrogen_bonds_accepted": 1, "angle_from_the_leaving_atom": 111}, {"atoms": "B2–F4", "group": "F", "length_ang": 1.437, "bond_order": 0.7, "charge": -0.54, "hydrogen_bonds_accepted": 0, "angle_from_the_leaving_atom": 104}]}, {"point": "saddle 1", "what": "Between the two ends of its descents, B2–F5 breaks.", "unstable_mode_per_cm": "132i", "that_mode_mostly_changes": ["B2–F5"], "free_energy_at_25_C_kJ_per_mol": {"ωB97M-V": 57.2, "PBE0-D3(BJ)": 55.1, "r²SCAN-D4": 46.0, "LC-ωPBE-D3(BJ)": 63.8, "CCSD(T)": 62.8, "ωB97M-V in C-PCM": 52.5}, "energy_without_thermal_terms_by_ωB97M-V_kJ_per_mol": 13.2, "centre": "B2", "centre's_charge": 1.0, "centre's_neighbours": [{"atoms": "B2–F5", "group": "F, which leaves", "length_ang": 2.18, "bond_order": 0.18, "charge": -0.66, "hydrogen_bonds_accepted": 2}, {"atoms": "B2–O1", "group": "OH", "length_ang": 1.369, "bond_order": 0.99, "charge": -0.8, "hydrogen_bonds_accepted": 0, "angle_from_the_leaving_atom": 97}, {"atoms": "B2–O3", "group": "OH", "length_ang": 1.367, "bond_order": 0.99, "charge": -0.79, "hydrogen_bonds_accepted": 0, "angle_from_the_leaving_atom": 99}, {"atoms": "B2–F4", "group": "F", "length_ang": 1.374, "bond_order": 0.79, "charge": -0.48, "hydrogen_bonds_accepted": 0, "angle_from_the_leaving_atom": 93}]}, {"point": "intermediate 1", "what": "an intermediate with the bond broken and nothing in its place", "molecules": "BH₂O₂F + F⁻ + 4 H₂O", "free_energy_at_25_C_kJ_per_mol": {"ωB97M-V": 26.8, "PBE0-D3(BJ)": 18.3, "r²SCAN-D4": 14.9, "LC-ωPBE-D3(BJ)": 29.3, "CCSD(T)": 27.9, "ωB97M-V in C-PCM": 22.4}, "energy_without_thermal_terms_by_ωB97M-V_kJ_per_mol": -9.4, "centre": "B2", "centre's_charge": 1.05, "centre's_neighbours": [{"atoms": "B2–F5", "group": "F, which leaves", "length_ang": 3.442, "bond_order": 0, "charge": -0.65, "hydrogen_bonds_accepted": 4}, {"atoms": "B2–O1", "group": "OH", "length_ang": 1.352, "bond_order": 1.05, "charge": -0.79, "hydrogen_bonds_accepted": 0, "angle_from_the_leaving_atom": 89}, {"atoms": "B2–O3", "group": "OH", "length_ang": 1.351, "bond_order": 1.05, "charge": -0.79, "hydrogen_bonds_accepted": 0, "angle_from_the_leaving_atom": 40}, {"atoms": "B2–F4", "group": "F", "length_ang": 1.367, "bond_order": 0.8, "charge": -0.48, "hydrogen_bonds_accepted": 0, "angle_from_the_leaving_atom": 156}]}, {"point": "saddle 2", "what": "Between the two ends of its descents, B2–O6 forms.", "unstable_mode_per_cm": "238i", "that_mode_mostly_changes": ["B2–O6"], "free_energy_at_25_C_kJ_per_mol": {"ωB97M-V": 58.0, "PBE0-D3(BJ)": 54.1, "r²SCAN-D4": 45.9, "LC-ωPBE-D3(BJ)": 63.9, "CCSD(T)": 64.4, "ωB97M-V in C-PCM": 52.7}, "energy_without_thermal_terms_by_ωB97M-V_kJ_per_mol": 6.8, "centre": "B2", "centre's_charge": 0.99, "centre's_neighbours": [{"atoms": "B2–F5", "group": "F, which leaves", "length_ang": 3.423, "bond_order": 0, "charge": -0.71, "hydrogen_bonds_accepted": 3}, {"atoms": "B2–O1", "group": "OH", "length_ang": 1.388, "bond_order": 0.95, "charge": -0.81, "hydrogen_bonds_accepted": 0, "angle_from_the_leaving_atom": 88}, {"atoms": "B2–O3", "group": "OH", "length_ang": 1.381, "bond_order": 0.97, "charge": -0.82, "hydrogen_bonds_accepted": 0, "angle_from_the_leaving_atom": 43}, {"atoms": "B2–F4", "group": "F", "length_ang": 1.388, "bond_order": 0.76, "charge": -0.5, "hydrogen_bonds_accepted": 0, "angle_from_the_leaving_atom": 157}, {"atoms": "B2–O6", "group": "OH₂", "length_ang": 1.973, "bond_order": 0.29, "charge": -0.71, "hydrogen_bonds_accepted": 0, "angle_from_the_leaving_atom": 86}]}, {"point": "the products' complex", "molecules": "BH₃O₃F⁻ + HF + 3 H₂O", "free_energy_at_25_C_kJ_per_mol": {"ωB97M-V": 35.4, "PBE0-D3(BJ)": 29.5, "r²SCAN-D4": 25.4, "LC-ωPBE-D3(BJ)": 34.3, "CCSD(T)": 39.3, "ωB97M-V in C-PCM": 29.0}, "energy_without_thermal_terms_by_ωB97M-V_kJ_per_mol": -5.0, "centre": "B2", "centre's_charge": 0.96, "centre's_neighbours": [{"atoms": "B2–F5", "group": "FH, which leaves", "length_ang": 3.342, "bond_order": 0, "charge": -0.62, "hydrogen_bonds_accepted": 1}, {"atoms": "B2–O1", "group": "OH", "length_ang": 1.443, "bond_order": 0.84, "charge": -0.82, "hydrogen_bonds_accepted": 0}, {"atoms": "B2–O3", "group": "OH", "length_ang": 1.471, "bond_order": 0.75, "charge": -0.75, "hydrogen_bonds_accepted": 2}, {"atoms": "B2–F4", "group": "F", "length_ang": 1.45, "bond_order": 0.68, "charge": -0.54, "hydrogen_bonds_accepted": 0}, {"atoms": "B2–O6", "group": "OH", "length_ang": 1.484, "bond_order": 0.71, "charge": -0.72, "hydrogen_bonds_accepted": 1}]}], "barrier": {"at_25_C_kJ_per_mol": {"ωB97M-V": 58.0, "PBE0-D3(BJ)": 55.1, "r²SCAN-D4": 46.0, "LC-ωPBE-D3(BJ)": 63.9, "CCSD(T)": 64.4, "ωB97M-V in C-PCM": 52.7}, "range_over_the_methods_kJ_per_mol": 18.4, "that_range_as_percent_of_ωB97M-V's_barrier": 32, "by_ωB97M-V_it_runs": "from the separate reactants to saddle 2", "its_parts_by_ωB97M-V_kJ_per_mol": {"energy_in_a_vacuum": -54.9, "the_continuum": 61.7, "zero_point_energy": 8.5, "thermal_enthalpy": -2.1, "minus_T_times_entropy": 44.9}, "the_same_rise_by_the_structures'_B3LYP-D4_kJ_per_mol": 48.3}, "rates": [{"celsius": 25, "barrier_by_ωB97M-V_kJ_per_mol": 58.0, "log10_of_the_rate_per_second_in_pure_water": {"ωB97M-V": 2.6, "PBE0-D3(BJ)": 3.1, "r²SCAN-D4": 4.7, "LC-ωPBE-D3(BJ)": 1.6, "CCSD(T)": 1.5, "ωB97M-V in C-PCM": 3.6}}, {"celsius": 80, "barrier_by_ωB97M-V_kJ_per_mol": 66.8, "log10_of_the_rate_per_second_in_pure_water": {"ωB97M-V": 3.0, "PBE0-D3(BJ)": 3.5, "r²SCAN-D4": 4.8, "LC-ωPBE-D3(BJ)": 2.1, "CCSD(T)": 2.0, "ωB97M-V in C-PCM": 3.8}}, {"celsius": 160, "barrier_by_ωB97M-V_kJ_per_mol": 79.7, "log10_of_the_rate_per_second_in_pure_water": {"ωB97M-V": 3.3, "PBE0-D3(BJ)": 3.8, "r²SCAN-D4": 4.8, "LC-ωPBE-D3(BJ)": 2.6, "CCSD(T)": 2.6, "ωB97M-V in C-PCM": 4.0}}], "net_reaction": {"about": "That bond's reaction with the neutral reagent, between separate molecules in the continuum with no explicit water, each at 1 mol/L but for water, which is pure. Against eight measured equilibria, ωB97M-V's net reactions are 28 kJ/mol (109%) too favourable for the four in which HF replaces a borate's OH, and 6 (47%) off on average for the rest. Against the NBS tables (Wagman et al., J. Phys. Chem. Ref. Data 11, Suppl. 2, 1982), ωB97M-V in SMD hydrates a lone HF 14 kJ/mol (43%) too weakly, and a water 4 kJ/mol (16%) too strongly, which by itself makes the side with HF too high.", "smiles": "O + O[B-](O)(F)F >> F + O[B-](O)(O)F", "free_energy_at_25_C_kJ_per_mol": {"ωB97M-V": 54.4, "PBE0-D3(BJ)": 53.8, "r²SCAN-D4": 56.4, "LC-ωPBE-D3(BJ)": 54.5, "CCSD(T)": 53.7, "ωB97M-V in C-PCM": 57.0}, "energy_without_thermal_terms_by_ωB97M-V_kJ_per_mol": 61.6}, "starts_in_the_search": 9695, "series": ["B⁻–F, with OH or F on the centre, in which what changes is the number of F groups on the centre", "[B(OH)₂F–F]⁻ with each etchant"], "structures_ang": {"the separate cluster": ["O 0.161 1.360 0.283", "B -0.046 -0.027 -0.059", "O 0.743 -0.833 0.843", "F 0.315 -0.284 -1.442", "F -1.452 -0.382 0.018", "H -0.343 1.941 -0.304", "H 0.623 -1.775 0.660"], "the reactants' complex": ["O -1.254 -1.210 1.082", "B -0.627 -2.027 0.067", "O 0.778 -2.143 0.383", "F -1.253 -3.316 -0.032", "F -0.812 -1.431 -1.256", "O 0.759 0.800 -1.821", "O -0.889 2.699 -0.708", "O 2.058 0.302 0.611", "O -0.329 1.335 1.695", "H -2.210 -1.153 0.944", "H 1.235 -2.717 -0.248", "H 0.180 0.016 -1.750", "H 1.351 0.701 -1.038", "H -0.288 2.078 -1.193", "H -0.468 3.568 -0.787", "H 1.693 -0.613 0.554", "H 1.346 0.783 1.091", "H -0.577 1.885 0.918", "H -0.694 0.442 1.488"], "saddle 1": ["O 1.354 -0.212 -0.322", "B 1.196 0.266 0.951", "O 1.206 -0.558 2.042", "F 1.486 1.585 1.207", "F -0.948 0.649 0.846", "O 1.028 1.707 -2.243", "O -1.244 2.436 -0.951", "O 0.238 -3.034 1.409", "O -1.882 -1.684 0.366", "H 1.307 0.491 -1.018", "H 0.955 -1.489 1.821", "H 1.663 2.436 -2.176", "H 0.187 2.059 -1.847", "H -2.056 2.237 -1.439", "H -1.178 1.728 -0.237", "H 0.739 -3.461 0.697", "H -0.556 -2.635 0.964", "H -1.536 -0.752 0.524", "H -1.959 -1.768 -0.596"], "intermediate 1": ["O 2.069 -0.886 1.636", "B 2.052 -1.816 0.655", "O 1.106 -2.049 -0.280", "F 3.146 -2.635 0.604", "F -1.011 -0.609 -0.351", "O -3.513 -1.417 -0.312", "O 0.826 2.864 0.106", "O -0.332 1.395 -1.903", "O -0.031 0.735 1.696", "H 1.277 -0.273 1.671", "H 0.288 -1.469 -0.270", "H -2.562 -1.139 -0.339", "H -3.528 -2.291 -0.729", "H 0.432 2.413 -0.684", "H 0.330 3.692 0.196", "H 0.292 1.062 -2.565", "H -0.596 0.600 -1.368", "H 0.277 1.561 1.256", "H -0.522 0.261 0.979"], "saddle 2": ["O 0.247 1.337 -1.405", "B -0.937 1.742 -0.804", "O -2.064 0.955 -0.684", "F -1.207 3.090 -0.998", "F -1.613 -1.546 -0.134", "O -0.417 1.896 1.094", "O 2.222 -1.430 0.896", "O -0.283 -0.641 1.942", "O 0.623 -1.402 -1.331", "H 0.383 0.363 -1.426", "H -1.892 -0.013 -0.520", "H 0.470 2.281 1.174", "H -0.337 0.968 1.465", "H 2.839 -0.685 0.833", "H 1.767 -1.458 0.020", "H 0.636 -0.908 1.718", "H -0.828 -1.041 1.213", "H -0.280 -1.571 -0.918", "H 0.670 -1.938 -2.136"], "the products' complex": ["O 1.256 -1.971 1.199", "B 1.009 -0.640 0.700", "O 0.839 -0.676 -0.761", "F 2.106 0.248 1.028", "F -2.212 -1.312 1.284", "O -0.210 -0.064 1.321", "O -0.766 2.465 0.465", "O -1.612 -1.870 -1.384", "O 0.164 1.661 -1.971", "H 1.398 -1.965 2.155", "H 1.593 -1.108 -1.189", "H -0.393 0.871 1.047", "H -1.288 -0.741 1.303", "H -0.419 2.322 -0.452", "H -0.180 3.129 0.858", "H -0.718 -1.478 -1.257", "H -2.008 -1.774 -0.495", "H 0.469 0.801 -1.579", "H 0.972 2.102 -2.272"]}, "run_times": ["search by a learned potential (OrbMol-v2) plus a model of solvation, 2 runs (12 to 19 atoms): 287 to 847 s each on 16 vCPUs (AMD EPYC, Intel Xeon).", "convergence of saddles, with the descents to their ends, by B3LYP-D4 in C-PCM water, in PySCF, 2 runs (19 atoms): 367 to 480 s each on 4 vCPUs (Intel Xeon).", "relaxation of the lowest candidates by B3LYP-D4 in C-PCM water, in PySCF, 8 runs (2 to 19 atoms): 12 to 492 s each on 4 vCPUs (AMD EPYC).", "vibrations by B3LYP-D4 in C-PCM water, in PySCF, 5 runs (19 atoms): 210 to 301 s each on 16 vCPUs (AMD EPYC).", "search by a learned potential (OrbMol-v2) plus a model of solvation, 4 runs (2 to 8 atoms): 10 to 44 s each on 4 vCPUs (AMD EPYC).", "vibrations by B3LYP-D4 in C-PCM water, in PySCF, 5 runs (2 to 12 atoms): 7 to 235 s each on 4 vCPUs (AMD EPYC, Intel Xeon).", "def2-TZVPD single points in PySCF, in four functionals in SMD water, and in ωB97M-V also in C-PCM and a vacuum, 10 runs (2 to 19 atoms): 11 to 442 s each on 4 vCPUs (AMD EPYC, Intel Xeon)."]}